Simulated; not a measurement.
{"formula": "MgGaRhO4", "space_group": "Imma", "property": "lattice thermal conductivity", "of": {"temperature_K": 600}, "method": {"name": "the phonons' Boltzmann equation with three-phonon, four-phonon and isotope scattering, and wave-like tunnelling between branches, on forces from r²SCAN", "program": "The DFT code, phono3py 4.13 and FourPhonon 1.3, with our own scripts for the force constants", "known_error": "In our test of r²SCAN near 300 K on 44 crystals that are bonded in three dimensions, it lay typically 13% above single crystals' measured values and 50% above polycrystals', and one in ten was off by a factor of 2."}, "notes": ["The conductivity is a mean over directions, for the perfect lattice as it is at 0 K, whether or not that survives to this temperature.", "The force constants were fitted to the forces in 100 randomly displaced supercells, with Born charges found by perturbation theory with r²SCAN.", "The strongest bonds set the cubic forces' share, which says little of a loosely held atom.", "The carriers' medians are weighted by the heat that each mode carries, and that of the free path needn't be the product of the other two. These medians follow whichever modes still carry the heat, so more scattering can raise them.", "Branches are counted from the lowest at each wavevector.", "The phonons' mesh has 630 wavevectors, and a listed mode's share of the heat is that of all its equivalent wavevectors together. The modes nearest Γ also stand for the longer waves that the mesh misses, so their shares, and those of the lowest frequencies, depend on the mesh.", "Tunnelling between branches is in the conductivity, and is left out of the shares of the heat and of the medians.", "The crystal is taken as perfectly ordered, and any mixing of its elements on one kind of site, as in a solid solution, would usually lower the conductivity, and greatly if their masses differ widely.", "An element's sites are numbered in the order in which the structure lists them.", "Wavevectors q are in the reciprocal axes of the conventional cell."], "caution": "The crystal's structure or ground state is in some doubt; see the notes after the results.", "values": {"conductivity_W_per_m_K": 22, "conductivity_by_axis_W_per_m_K": {"a": 21, "b": 26, "c": 18}, "isotopically_pure_conductivity_W_per_m_K": 22, "conductivity_in_100_nm_grains_W_per_m_K": 12, "conductivity_by_axis_within_one_100_nm_grain_W_per_m_K": {"a": 12, "b": 14, "c": 9.2}, "frequency_below_which_heat_is_carried_in_100_nm_grains_cm-1": {"50%": 121, "90%": 270}, "percent_of_heat_by_the_lowest_three_branches_in_100_nm_grains": 70, "lattice_thermal_diffusivity_mm2_per_s": 6.0, "isochoric_heat_capacity_MJ_per_m3_K": 3.63, "heat_carriers": {"median_free_path_nm": 74, "median_speed_km_per_s": 3.7, "median_lifetime_ps": 18, "percent_of_heat_capacity_that_carries_half_the_heat": 0.91}, "frequency_below_which_heat_is_carried_cm-1": {"50%": 89, "90%": 215}, "percent_of_heat_by_frequency_cm-1": {"0 to 50": 22, "50 to 100": 36, "100 to 150": 24, "150 to 200": 7, "200 to 250": 4, "250 to 300": 3, "over 300": 4}, "percent_of_heat_by_branch": {"1": 25, "2": 35, "3": 23, "4": 2, "5": 2, "6": 1, "7 to 42": 12}, "modes_that_carry_the_most_heat": [{"branch": 3, "at": "q = (0, 1/7, 0)", "equivalent_wavevectors": 2, "frequency_cm-1": 61, "speed_km_per_s": 7.5, "lifetime_ps": 60, "percent_of_heat": 2.9}, {"branch": 2, "at": "q = (1/9, 1/7, 1/5)", "equivalent_wavevectors": 8, "frequency_cm-1": 51, "speed_km_per_s": 4.0, "lifetime_ps": 61, "percent_of_heat": 2.4}, {"branch": 2, "at": "q = (0, 0, 1/5)", "equivalent_wavevectors": 2, "frequency_cm-1": 31, "speed_km_per_s": 3.9, "lifetime_ps": 170, "percent_of_heat": 2.2}, {"branch": 2, "at": "q = (0, 1/7, 0)", "equivalent_wavevectors": 2, "frequency_cm-1": 32, "speed_km_per_s": 3.9, "lifetime_ps": 160, "percent_of_heat": 2.1}, {"branch": 3, "at": "q = (1/9, 0, 0)", "equivalent_wavevectors": 2, "frequency_cm-1": 46, "speed_km_per_s": 7.2, "lifetime_ps": 66, "percent_of_heat": 2.1}, {"branch": 2, "at": "q = (1/9, 1/7, 0)", "equivalent_wavevectors": 4, "frequency_cm-1": 42, "speed_km_per_s": 4.1, "lifetime_ps": 89, "percent_of_heat": 2.0}, {"branch": 1, "at": "q = (1/9, 1/7, 0)", "equivalent_wavevectors": 4, "frequency_cm-1": 39, "speed_km_per_s": 3.9, "lifetime_ps": 96, "percent_of_heat": 1.9}, {"branch": 3, "at": "q = (1/9, 1/7, 1/5)", "equivalent_wavevectors": 8, "frequency_cm-1": 93, "speed_km_per_s": 6.8, "lifetime_ps": 16, "percent_of_heat": 1.9}], "heat_capacity_weighted_anharmonic_linewidth_percent_of_frequency": 1.2, "cubic_forces_at_classical_thermal_displacements_percent_of_harmonic": 22, "four_phonon_percent_of_heat_carrying_phonons_scattering": 6, "tunnelling_percent_of_conductivity": 2}, "structure": {"cell": {"a": 5.859, "b": 5.975, "c": 8.351}, "sites": [["Mg", "4c", 0.25, 0.25, 0.25], ["Ga", "4e", 0, 0.25, 0.637], ["Rh", "4a", 0, 0, 0], ["O", "8h", 0, 0.0114, 0.2457], ["O", "8i", 0.2409, 0.25, 0.0006]], "relaxed_in": "r²SCAN", "starting_structure": "a calculated one from the Alexandria database"}, "ground_state": {"method": "r²SCAN", "program": "dft", "energy_above_hull_meV_per_atom": 0, "magnetic_order": "none"}, "notes_on_the_results": {"notes": ["The conductivity would be 6% higher without four-phonon scattering, and unchanged in the relaxation-time approximation.", "Our own correction for the longest sound waves, which phono3py's mesh samples poorly, gives 13% of the conductivity.", "The grains' walls are taken to scatter every phonon. The conductivity in grains includes 0.53 W/(m K) of tunnelling, which was calculated again with the walls' scattering added to the modes' widths. The values by axis within one grain include tunnelling.", "By the fitted force constants, the lowest optical mode at Γ is 173 cm⁻¹, with 64% of its kinetic energy on Rh, 18% on Ga and 17% on O (16% on O1); and the lowest mode of the waves that double the cell, at q = (1/2, 0, 1/2), is 104 cm⁻¹, with 53% of its kinetic energy on Rh, 22% on O (12% on O1) and 20% on Ga. A mode can be low because its atoms are heavy, so these shares needn't show which atom is held most loosely.", "A separate calculation of its harmonic spectrum, by frozen waves, found no imaginary mode at its own wavevectors.", "The remaining notes are on the crystal's structure and ground state.", "In our tests on compounds of Rh, Ir, Pd, Pt or Au with oxygen or a halogen, so narrow a gap in r²SCAN was typically 45 to 65% narrower than HSE06's, which may itself be too wide."]}, "run_times": {"this_property": ["Drawing of randomly displaced supercells: 3 s on 4 vCPUs (AMD EPYC).", "r²SCAN single point, 90 runs: from 7 s (56 atoms, 9 k-points) to 19 s (70 atoms, 12 k-points) on 16 vCPUs (AMD EPYC), summing to 18 min.", "r²SCAN single point, 14 runs (42 atoms, 12 k-points): 18 to 25 s each on 4 vCPUs (AMD EPYC), summing to 5.1 min.", "r²SCAN DFPT permittivity and Born charges with their ground state (14 atoms, 144 k-points, further k-points of its own for the field's response): 34 s on 16 vCPUs (AMD EPYC).", "phono3py and FourPhonon, phonon Boltzmann transport with three-phonon scattering and randomly sampled four-phonon processes, after a fit of force constants to given forces (14 atoms, 630 three-phonon q-points): 4.2 min on 16 vCPUs (AMD EPYC).", "Together these used 6.3 vCPU-hours."]}}